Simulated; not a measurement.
{"material": "amorphous SiO₂/largely crystalline HfO₂ with an oxide layer of 50% Tc and 50% Y, at 3.6×10¹⁴ cations/cm²", "family": "thinner and thicker dipole layers between amorphous silica and largely crystalline hafnia", "design": {"dopant": "Tc", "codopant": "Y", "share": 50, "cations": 4}, "added_cations_1e14_per_cm2": {"Tc": 1.81, "Y": 1.81}, "method": "Learned potentials made this structure. NEP89 quenched the two films, and PET-MAD relaxed them, and then, with every mass set to 25 u, melted the middle of the stack at 5000 K, held it at 3200 K for 4.5 ps, cooled it to 1400 K in 9 ps and then to 100 K, and relaxed it. r²SCAN at 500 eV (PAW, Γ point, dipole correction) then relaxed it for up to 12 steps, towards 0.12 eV/Å. Atoms tagged 0 stayed where the potentials put them, and those tagged 2 moved as one body. The undoped stacks' and crystalline oxides' values were calculated beforehand in the DFT code, with the same PAW files. A threshold shift is the vacuum step of a blank, which is the same stack with a layer of HfO₂, less this stack's. In trials with Tc alone, at eight cations a cell, no chain of bonds joined the silica to the hafnia in 8 of 11 cells. The shift of such a cell is that of two separate faces with the oxide between them, and not of a bonded gate stack. The blank's layer has as many cations as this one. What HSE06 adds to the blank is taken from a blank with eight. No cell was tested for whether bonds still join the silica to the hafnia.", "check_against_measurements": "At this dose the method failed its check. With La, Al and Y, mean shifts from the blank were 0.165 V off, where predicting no shift gives 0.166, though the three came out in the measured order. From the stack with no layer, which wasn't the check's zero, they were 0.05 V off. The measured values were interpolated or scaled from other doses, and the other elements and quantities are unchecked at this one. No measured shift was compared for Tc. Measured with Y alone, in other stacks: −0.14 V for 0.1 nm of its oxide, and −0.22 V for 0.7 nm (Zheng et al., IEEE Transactions on Electron Devices, 2022).", "limits": "There is no silicon channel, gate metal or fixed charge, and the layer was put at the interface by hand. The potentials have no explicit long-range electrostatics. PET-MAD's energies favour large dipoles more than r²SCAN's do, so it probably exaggerates differences between layers. The slab's free faces can set its gap. The melt's height is fixed by an assumed volume for each oxide, which the added thickness mostly repeats.", "note": "This is one small glass. Its step scatters from glass to glass by 0.6 to 1.2 V, depending on the layer, so only the mean of many is a prediction. A state's shares are as the DFT code divides it among the atoms, and another division would give other shares.", "zero_of_the_shifts": "The blank only adds HfO₂ to HfO₂, which should shift nothing, yet its vacuum step lies 0.21 ± 0.05 V from that of the stack with no layer, for an unknown cause. So the zero of these shifts is unsure by about that much, and those from the blank were mostly more negative than the measured ones.", "threshold_shift_of_all_cells_V": {"mean": -0.266, "standard_error": 0.083, "cells": 114, "mean_from_the_stack_with_no_layer": -0.044}, "r2SCAN": {"vacuum_step_hafnia_less_silica_eV": -1.474, "slab_gap_eV": 1.044, "highest_filled_state_shares": {"O": 0.95, "Si": 0.0, "Hf": 0.04, "Tc": 0.0, "Y": 0.0}, "lowest_empty_state_shares": {"O": 0.48, "Si": 0.0, "Hf": 0.03, "Tc": 0.48, "Y": 0.0}, "threshold_shift_V": 0.045, "largest_force_left_eV_per_angstrom": 0.08, "dopants": {"Tc": {"effective_coordination_number": 4.15, "oxygen_bond_angstrom": 1.742, "share_of_its_oxygens_on_Si": 0.0, "share_of_its_oxygens_on_Hf": 0.67}, "Y": {"effective_coordination_number": 4.06, "oxygen_bond_angstrom": 2.162, "share_of_its_oxygens_on_Si": 0.33, "share_of_its_oxygens_on_Hf": 0.56}}, "Si_O_Si_bridges": 46, "oxygens_on_one_Si": 4, "O_O_bonds": 0}, "structure_from_the_learned_potentials": {"cell_angstrom": [10.5, 10.5, 29.0], "elements": "O O O O O Si Si O O O O O O O Si O O Si O O O Si Si Si Si O O Si O O O Si O Si O O O O O O O Si O O O Si O Si O O Si Si O O Si O Si O O Si Si O O O Si O Si O O Si O Si O O O O Hf Hf O Hf Hf O O O O O O O O Hf O O Hf Hf O Hf O Hf Hf O O O Hf O Hf Hf O Hf O Hf O O O O Hf O Hf Hf O Hf O Hf O Hf O O O O O O O O O O O O O O O Hf Hf Hf O O O O O O O O O O Tc O Y Y O Tc", "tags": "00010000110000011110000101110100111110010010011010111110110100111001111021121221221111122221212221111121122211212212122211121112221211222121211211111111111111", "positions_angstrom": [[8.595, 2.858, 5.336], [7.49, 2.323, 7.646], [4.572, 2.184, 7.93], [4.823, 6.476, 11.851], [8.938, 7.068, 8.587], [7.246, 3.088, 6.237], [4.482, 1.883, 6.341], [7.182, 4.684, 6.519], [7.932, 3.232, 11.939], [4.865, 0.225, 9.572], [0.291, 10.341, 8.0], [3.583, 8.041, 5.884], [9.866, 8.601, 6.294], [5.073, 6.066, 6.448], [10.054, 2.414, 5.938], [10.21, 4.625, 11.716], [2.12, 5.937, 12.092], [4.684, 1.838, 9.484], [3.238, 2.254, 10.082], [5.875, 2.416, 5.657], [7.478, 7.368, 6.485], [3.532, 6.531, 6.488], [8.811, 2.454, 8.568], [5.394, 7.887, 11.241], [6.568, 6.095, 7.022], [8.864, 3.722, 9.529], [2.453, 10.318, 10.492], [4.074, 2.678, 13.247], [2.935, 6.519, 8.008], [3.473, 5.014, 10.048], [10.207, 0.818, 5.6], [3.209, 9.513, 6.471], [3.88, 4.092, 12.5], [9.908, 8.755, 11.796], [10.348, 7.21, 11.689], [3.542, 2.723, 14.763], [8.982, 1.142, 9.484], [2.65, 5.409, 5.674], [6.499, 6.269, 8.643], [5.872, 2.527, 10.371], [4.184, 0.282, 6.096], [2.167, 3.931, 6.215], [1.002, 5.754, 9.725], [8.343, 9.506, 8.113], [10.048, 2.59, 7.548], [7.665, 6.753, 9.636], [5.698, 2.382, 13.087], [9.527, 10.202, 9.01], [8.029, 5.712, 10.806], [0.786, 3.398, 5.512], [3.601, 5.404, 11.625], [2.418, 1.327, 11.138], [9.896, 9.315, 10.271], [4.174, 8.325, 10.276], [0.684, 5.897, 11.324], [2.064, 4.099, 7.849], [3.627, 9.664, 9.578], [3.318, 1.427, 12.516], [1.741, 9.798, 5.876], [8.773, 4.297, 11.025], [8.673, 8.107, 7.318], [3.147, 9.31, 8.074], [0.366, 9.635, 12.692], [5.729, 8.994, 12.396], [7.11, 9.842, 12.628], [3.262, 2.797, 5.81], [2.335, 5.307, 8.92], [6.816, 7.885, 10.433], [7.224, 0.686, 11.687], [6.66, 2.204, 11.769], [3.389, 1.951, 17.981], [0.245, 10.005, 6.41], [3.952, 2.73, 23.598], [2.073, 8.021, 15.569], [10.089, 8.32, 17.542], [1.51, 2.73, 23.658], [9.41, 8.182, 19.442], [2.66, 4.479, 23.233], [9.16, 7.979, 21.644], [8.451, 7.677, 16.331], [0.071, 6.228, 22.134], [9.201, 9.734, 23.594], [5.637, 4.33, 17.91], [0.364, 5.47, 17.23], [1.158, 0.604, 14.993], [5.298, 9.417, 20.009], [6.014, 0.374, 17.778], [9.2, 2.733, 23.596], [6.759, 2.731, 23.651], [2.659, 0.979, 23.232], [6.44, 0.981, 21.833], [4.976, 2.87, 19.994], [7.906, 4.48, 23.225], [4.086, 4.595, 19.383], [1.51, 9.727, 23.657], [0.073, 2.731, 22.128], [9.162, 0.987, 21.64], [6.132, 0.379, 15.722], [2.003, 0.959, 19.17], [4.752, 6.315, 19.989], [8.035, 9.758, 19.42], [8.838, 3.707, 17.109], [2.659, 7.978, 23.234], [9.286, 2.366, 14.762], [9.113, 0.987, 19.572], [5.321, 6.231, 22.124], [6.435, 4.481, 21.834], [7.906, 7.98, 23.226], [4.224, 0.15, 15.567], [2.772, 1.387, 16.067], [3.912, 0.981, 21.646], [7.826, 5.877, 15.819], [6.759, 6.232, 23.65], [3.952, 9.733, 23.604], [6.404, 4.533, 16.068], [3.911, 7.985, 21.647], [3.697, 8.23, 19.621], [7.909, 0.981, 23.224], [1.188, 0.98, 21.842], [0.075, 9.728, 22.127], [4.664, 8.086, 17.816], [5.942, 2.282, 18.359], [6.385, 2.402, 16.181], [5.322, 2.731, 22.125], [1.582, 0.13, 17.438], [9.348, 1.0, 17.287], [0.32, 2.065, 19.659], [1.186, 4.482, 21.847], [1.512, 6.228, 23.664], [3.955, 6.231, 23.6], [10.467, 9.83, 19.986], [6.76, 9.732, 23.652], [2.007, 7.448, 18.619], [5.005, 5.498, 15.283], [9.157, 4.487, 21.641], [3.908, 4.485, 21.644], [9.201, 6.23, 23.605], [7.662, 2.256, 19.212], [1.188, 7.975, 21.845], [0.727, 9.268, 16.008], [5.321, 9.732, 22.128], [6.419, 8.984, 18.411], [2.642, 9.826, 19.905], [6.437, 7.982, 21.835], [6.937, 8.996, 16.35], [0.956, 1.828, 11.493], [9.596, 8.645, 15.074], [1.937, 4.492, 19.569], [3.073, 5.402, 17.71], [0.925, 2.854, 16.582], [0.027, 6.373, 19.851], [7.162, 10.475, 14.098], [9.756, 2.473, 16.424], [8.386, 8.898, 12.363], [3.708, 6.901, 16.262], [0.007, 1.084, 13.198], [7.8, 7.437, 18.374], [1.3, 5.804, 18.563]]}, "structure_after_r2SCAN": {"cell_angstrom": [10.5, 10.5, 29.0], "elements": "O O O O O Si Si O O O O O O O Si O O Si O O O Si Si Si Si O O Si O O O Si O Si O O O O O O O Si O O O Si O Si O O Si Si O O Si O Si O O Si Si O O O Si O Si O O Si O Si O O O O Hf Hf O Hf Hf O O O O O O O O Hf O O Hf Hf O Hf O Hf Hf O O O Hf O Hf Hf O Hf O Hf O O O O Hf O Hf Hf O Hf O Hf O Hf O O O O O O O O O O O O O O O Hf Hf Hf O O O O O O O O O O Tc O Y Y O Tc", "tags": "00010000110000011110000101110100111110010010011010111110110100111001111021121221221111122221212221111121122211212212122211121112221211222121211211111111111111", "positions_angstrom": [[8.595, 2.858, 5.336], [7.49, 2.323, 7.646], [4.572, 2.184, 7.93], [4.843, 6.44, 11.844], [8.938, 7.068, 8.587], [7.246, 3.088, 6.237], [4.482, 1.883, 6.341], [7.182, 4.684, 6.519], [7.94, 3.219, 11.93], [4.939, 0.192, 9.523], [0.291, 10.341, 8.0], [3.583, 8.041, 5.884], [9.866, 8.601, 6.294], [5.073, 6.066, 6.448], [10.054, 2.414, 5.938], [10.22, 4.64, 11.716], [2.132, 5.909, 12.087], [4.791, 1.805, 9.457], [3.408, 2.268, 10.169], [5.875, 2.416, 5.657], [7.478, 7.368, 6.485], [3.532, 6.531, 6.488], [8.811, 2.454, 8.568], [5.439, 7.862, 11.268], [6.568, 6.095, 7.022], [8.884, 3.724, 9.525], [2.547, 10.342, 10.485], [4.115, 2.656, 13.275], [2.935, 6.519, 8.008], [3.47, 4.99, 10.051], [10.207, 0.818, 5.6], [3.209, 9.513, 6.471], [3.875, 4.082, 12.556], [9.968, 8.794, 11.816], [10.401, 7.241, 11.697], [3.774, 2.662, 14.849], [8.97, 1.138, 9.472], [2.65, 5.409, 5.674], [6.499, 6.269, 8.643], [6.022, 2.471, 10.28], [4.184, 0.282, 6.096], [2.167, 3.931, 6.215], [1.005, 5.762, 9.722], [8.343, 9.506, 8.113], [10.048, 2.59, 7.548], [7.676, 6.737, 9.635], [5.671, 2.285, 12.955], [9.527, 10.202, 9.01], [8.036, 5.693, 10.804], [0.786, 3.398, 5.512], [3.611, 5.376, 11.627], [2.442, 1.36, 11.074], [9.907, 9.339, 10.29], [4.228, 8.329, 10.299], [0.694, 5.907, 11.32], [2.064, 4.099, 7.849], [3.69, 9.648, 9.56], [3.123, 1.478, 12.631], [1.741, 9.798, 5.876], [8.79, 4.282, 11.026], [8.673, 8.107, 7.318], [3.147, 9.31, 8.074], [0.462, 9.638, 12.72], [5.801, 8.921, 12.463], [7.175, 9.801, 12.686], [3.262, 2.797, 5.81], [2.335, 5.307, 8.92], [6.853, 7.873, 10.451], [7.237, 0.611, 11.711], [6.725, 2.142, 11.718], [3.935, 2.028, 18.313], [0.245, 10.005, 6.41], [4.626, 2.744, 23.934], [2.714, 7.973, 15.935], [10.734, 8.298, 17.9], [2.184, 2.743, 23.995], [10.004, 8.227, 19.779], [3.334, 4.493, 23.569], [9.834, 7.992, 21.981], [9.082, 7.744, 16.646], [0.745, 6.242, 22.471], [9.875, 9.748, 23.931], [6.298, 4.349, 18.235], [1.045, 5.441, 17.604], [1.834, 0.462, 15.303], [5.975, 9.411, 20.344], [6.583, 0.434, 18.081], [9.874, 2.747, 23.933], [7.433, 2.745, 23.988], [3.333, 0.992, 23.568], [7.114, 0.995, 22.17], [5.663, 2.87, 20.315], [8.58, 4.494, 23.562], [4.763, 4.596, 19.723], [2.184, 9.741, 23.994], [0.747, 2.744, 22.465], [9.836, 1.001, 21.977], [6.687, 0.417, 15.981], [2.639, 0.974, 19.519], [5.425, 6.311, 20.327], [8.684, 9.818, 19.721], [9.371, 3.697, 17.155], [3.333, 7.991, 23.571], [9.901, 2.112, 14.947], [9.772, 1.03, 19.917], [5.995, 6.245, 22.461], [7.11, 4.495, 22.171], [8.58, 7.994, 23.563], [4.782, 0.219, 15.961], [3.309, 1.426, 16.388], [4.586, 0.995, 21.983], [8.41, 5.971, 16.138], [7.434, 6.245, 23.986], [4.627, 9.747, 23.94], [7.057, 4.554, 16.387], [4.585, 7.999, 21.984], [4.388, 8.232, 19.958], [8.583, 0.995, 23.56], [1.862, 0.994, 22.179], [0.749, 9.742, 22.464], [5.33, 8.097, 18.14], [6.621, 2.32, 18.67], [6.993, 2.429, 16.428], [5.996, 2.744, 22.462], [2.157, 0.184, 17.786], [9.974, 1.036, 17.599], [0.97, 2.104, 20.022], [1.86, 4.495, 22.183], [2.186, 6.242, 24.001], [4.629, 6.245, 23.937], [11.116, 9.846, 20.312], [7.434, 9.745, 23.989], [2.681, 7.442, 18.898], [5.608, 5.438, 15.611], [9.831, 4.5, 21.978], [4.582, 4.499, 21.981], [9.875, 6.244, 23.942], [8.349, 2.304, 19.492], [1.862, 7.989, 22.182], [1.387, 9.236, 16.385], [5.995, 9.746, 22.465], [7.051, 9.071, 18.698], [3.308, 9.809, 20.181], [7.111, 7.996, 22.172], [7.613, 9.118, 16.636], [0.96, 1.789, 11.403], [10.26, 8.696, 15.413], [2.571, 4.468, 19.889], [3.754, 5.411, 18.083], [1.468, 2.851, 16.762], [0.698, 6.385, 20.193], [7.204, 10.406, 14.176], [10.318, 2.417, 16.598], [8.47, 8.874, 12.449], [4.376, 6.898, 16.581], [0.814, 1.008, 13.413], [8.413, 7.508, 18.688], [1.96, 5.816, 18.949]]}, "run_times": ["melt and quench of 2 cells with the learned potential PET-MAD, 64 runs (158 atoms): 2,080 to 5,128 s each on 4 vCPUs (AMD EPYC, Intel Xeon).", "r²SCAN relaxation, 128 runs (158 atoms): 125 to 677 s each on 16 vCPUs (AMD EPYC, Intel Xeon).", "HSE06 single point, 3 runs (158 atoms): 720 to 1,061 s each on 16 vCPUs (AMD EPYC)."]}